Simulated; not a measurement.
{"formula": "RbK3H4", "space_group": "Pm-3m", "property": "relaxed structure and formation energy", "method": {"name": "r²SCAN", "program": "dft", "known_error": "On compounds other than oxides and halides in our tests, it missed measured formation enthalpies by 0.06 eV per atom and volumes by 1.6% on average. Its competing phases and elements may have used any of our builds. Put on one zero, their energies agreed within 0.13 meV per atom in nine of ten, but about one magnetic run in fifty ended in another state."}, "notes": ["A learned potential took the relaxation's first steps, and DFT finished it. No distortion of lower symmetry was looked for, except any that an order of spins or orbitals brings, so the crystal may be unstable against one.", "The hull is built from a list of measured and predicted phases of these elements, in the same method. Most of those were relaxed by a learned potential and then loosely by DFT, which in a few left the potential's cell as it was.", "The formation energy leaves out zero-point energy, which matters with so much hydrogen.", "A label such as H1 counts that element's sites, in the structure's order.", "The formation energy is relative to bcc Rb, bcc K and H₂ molecules.", "The gap in r²SCAN is typically 20 to 30% too narrow, by our tests."], "structure": {"cell": {"a": 5.758}, "sites": [["Rb", "1a", 0, 0, 0], ["K", "3c", 0, 0.5, 0.5], ["H", "1b", 0.5, 0.5, 0.5], ["H", "3d", 0.5, 0, 0]], "relaxed_in": "r²SCAN", "before_relaxation": {"source": "a calculated one from the Alexandria database", "space_group": "Pm-3m", "cell": {"a": 5.727}, "sites": [["Rb", "1a", 0, 0, 0], ["K", "3c", 0, 0.5, 0.5], ["H", "1b", 0.5, 0.5, 0.5], ["H", "3d", 0.5, 0, 0]]}}, "values": {"formation_energy_eV_per_atom": -0.276, "energy_above_hull_meV_per_atom": 7, "cohesive_energy_eV_per_atom": 1.86, "band_gap_eV": 3.54, "gap_is_direct": true, "least_direct_gap_eV": 3.54, "density_g_per_cm3": 1.8, "volume_Å3_per_atom": 23.86, "magnetic_order": "none", "dimensions_of_bonding": 3, "is_polar": false, "nearest_neighbours_Å": {"K–H": 2.88, "Rb–H": 2.88}, "neighbours": {"Rb": "6 H at 2.88 Å [RbH₆ octahedron]", "K": "6 H at 2.88 Å [KH₆ octahedron]", "H1": "6 K at 2.88 Å", "H2": "2 Rb at 2.88 Å and 4 K at 2.88 Å"}, "lowest_mixture_of_other_formulas": [{"formula": "KH", "space_group": "Fm-3m", "share_of_atoms": 0.75, "formation_energy_eV_per_atom": -0.292, "structure_is_from": "the Materials Project"}, {"formula": "RbH", "space_group": "Fm-3m", "share_of_atoms": 0.25, "formation_energy_eV_per_atom": -0.257, "structure_is_from": "the Materials Project"}], "energy_above_that_mixture_meV_per_atom": 7}, "notes_on_the_results": {"notes": ["Another structure of this formula, one from Alexandria in space group I4/mmm, lies 2 meV per atom below the crystal, which counts as a tie, and its volume is about 2% smaller.", "No moments survive from a start with parallel spins.", "The band gap is direct, at R."]}, "run_times": {"relaxation_and_ground_state": ["The learned potential PET-MAD, first guess at the structure, which DFT may not use (8 atoms): 13 s on 4 vCPUs (Intel Xeon).", "r²SCAN single point (8 atoms, 54 k-points, spin-polarised): 8 s on 4 vCPUs (Intel Xeon).", "r²SCAN relaxation, 2 runs (8 atoms): 8 s (54 k-points, 4 steps) and 16 s (256 k-points, 2 steps) on 4 vCPUs (Intel Xeon).", "r²SCAN single point with band energies, 3 runs (8 atoms, 54 k-points): from 6 s (bands at 10 k-points) to 8 s (bands at 36 k-points) on 4 vCPUs (Intel Xeon), summing to 21 s.", "Together these used 4.4 vCPU-minutes."]}}